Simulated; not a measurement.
{"formula": "AgCl", "space_group": "Fm-3m", "property": "relaxed structure and ground state", "method": {"name": "BLYP", "program": "dft", "in_general": "The crystal is relaxed with density functional theory in a plane-wave PAW code, using BLYP, a GGA functional, with spin. DFT starts from a learned potential's guess (PET-MAD or PET-OMat) where that lies near the starting structure, and from the starting structure too where the guess goes far. A few collinear magnetic orders are tried wherever a moment survives, and the relaxation keeps the starting symmetry unless such an order lowers it. All this is at 0 K, for perfectly ordered crystals, without zero-point energy, spin–orbit coupling, a Hubbard U or long-range dispersion forces."}, "values": {"volume_Å3_per_atom": 23.88, "density_g_per_cm3": 4.98, "formation_energy_eV_per_atom": -0.515, "band_gap_eV": 0.99, "least_direct_gap_eV": 2.7, "magnetic_order": "none"}, "structure": {"cell": {"a": 5.759}, "sites": [["Ag", "4a", 0, 0, 0], ["Cl", "4b", 0.5, 0.5, 0.5]], "relaxed_in": "BLYP", "starting_structure": "a measured one from the Crystallography Open Database", "before_relaxation": {"space_group": "Fm-3m", "cell": {"a": 5.546}, "sites": [["Ag", "4a", 0, 0, 0], ["Cl", "4b", 0.5, 0.5, 0.5]]}}, "measured": ["Measured at an unlisted temperature: a = 5.546 Å (Hull and Keen, Physical Review B, 1999; COD 9011666). The relaxed volume is 12.0% larger."], "notes_on_the_results": {"notes": ["Relaxed AgCl: space group Fm-3m, 2 atoms in the primitive cell, 23.88 Å³ per atom, 4.98 g/cm³", "Neighbours: Ag has 6 Cl at 2.88 Å [AgCl₆ octahedron]. Cl has 6 Ag at 2.88 Å.", "Formation energy: −0.515 eV per atom, from fcc Ag (space group Fm-3m) and Cl₂ molecules.", "Magnetism: no moments. No lower state came from starting with parallel or opposed spins.", "Band gap (BLYP): 0.99 eV, indirect, from L to Γ. The least direct gap is 2.70 eV, at a point near k = (0.08, 0.08, 0). Here k is in the reciprocal axes of the conventional cell."]}, "run_times": {"this_calculation": ["BLYP single point, 5 runs: from 1 s (4 atoms, 64 k-points, spin-polarised, light settings) to 3 s (2 atoms, 6×6×6 k-mesh, spin-polarised) on 4 vCPUs, summing to 8 s.", "BLYP relaxation (2 atoms, 432 k-points, 5 steps): 6 s on 4 vCPUs (Intel Xeon).", "BLYP single point with band energies, 5 runs (2 atoms, 6×6×6 k-mesh): from 1 s (bands at 12 k-points) to 5 s (bands at 52 k-points) on 4 vCPUs (Intel Xeon), summing to 14 s.", "Together these used 1.9 vCPU-minutes."]}}